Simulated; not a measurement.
{"formula": "Rb2Sr2IrO6", "space_group": "C2/m", "property": "band gap", "method": {"name": "HSE06, without phonons or spin–orbit coupling", "program": "dft", "known_error": "In our one test on a magnet of a 4d or 5d metal HSE06's gap was about 2 eV wider than the measured one, and in 44 magnetic insulators of 3d metals it missed by 0.7 eV on average."}, "notes": ["Whether the gap is direct is judged in the zone of the magnetic cell, which is twice as large as the crystal's primitive cell and folds its bands.", "Spin–orbit coupling, which is left out, may change this gap.", "The remaining notes are on the crystal's structure and ground state.", "The magnetic orders were compared without spin–orbit coupling, which is strong on Ir, and can change which is lowest.", "r²SCAN can choose the wrong magnetic order, or give one to a crystal that really has none."], "structure": {"cell": {"a": 6.131, "b": 10.26, "c": 6.765, "beta": 106.01}, "sites": [["Rb", "4g", 0, 0.1668, 0], ["Sr", "4h", 0, 0.3374, 0.5], ["Ir", "2c", 0, 0, 0.5], ["O", "4i", 0.2079, 0, 0.3254], ["O", "8j", 0.1861, 0.137, 0.6675]], "relaxed_in": "r²SCAN", "starting_structure": "a calculated one from the Alexandria database"}, "values": {"band_gap_eV": 2.36, "gap_type": "indirect, but nearly direct", "least_direct_gap_eV": 2.38, "band_gap_with_spin_orbit_eV": null}, "ground_state": {"method": "r²SCAN", "program": "dft", "energy_above_hull_meV_per_atom": 43, "band_gap_eV": 1.16, "band_gap_with_spin_orbit_eV": 0.92, "magnetic_order": "antiferromagnetic"}, "notes_on_the_results": {"notes": ["HSE06 with spin–orbit coupling isn't set up here for magnets. The change that the coupling makes in r²SCAN would leave a gap of 2.12 eV, but what it does to this partly filled shell there needn't hold in HSE06."]}, "run_times": {"this_property": ["HSE06 single point with band energies (22 atoms, 24 k-points, bands at 5 k-points, spin-polarised): 96 s on 16 vCPUs (Intel Xeon)."]}}